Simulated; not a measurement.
{"formula": "CaRh3B2", "space_group": "P6/mmm", "property": "surface energy and work function", "of": {"face": "(1 0 -1 0)", "terminations": ["B, with 2 Rh at 0.80 Å beneath it as cut", "CaRh, with B at 1.61 Å beneath it as cut"]}, "method": {"name": "r²SCAN on a slab", "program": "dft", "known_error": "In our r²SCAN tests, work functions were 0.2 eV too low on average and up to 0.7 (37 faces of 16 crystals), and five elements' mean surface energies within 21% of measurement; compounds' are untested."}, "notes": ["The surface stress is rough: in our test on one face of a metal, it went from 0.8 to 1.9 N/m with the mesh and the thickness.", "The cut breaks 24.7 Ca–Rh (3.14 Å), 18.5 Ca–B (3.21 Å), 12.3 Rh–B (2.17 Å) and 12.3 Rh–Rh (2.78 Å) bonds per nm², for the two new faces together.", "The slab's two sides differ, so its energy and stress are their means, and any pair of numbers is in the order of the terminations.", "The slab is bare and stoichiometric. A learned potential (PET-OMat) chose its cut and starting positions, from which r²SCAN relaxed it, with its middle held. A reconstruction may have been missed, and no other thickness was tried."], "structure": {"cell": {"a": 5.56, "c": 2.914}, "sites": [["Ca", "1a", 0, 0, 0], ["Rh", "3g", 0.5, 0, 0.5], ["B", "2c", "1/3", "2/3", 0]], "relaxed_in": "r²SCAN", "starting_structure": "a measured one from the Crystallography Open Database", "slab": {"atoms": 18, "thickness_A": 14.4, "surface_cell": {"a": 2.91, "b": 5.56, "gamma": 90.0}}}, "values": {"mean_surface_energy_J_per_m2": 2.09, "work_function_eV": [5.19, 4.07], "mean_tensile_surface_stress_averaged_over_directions_N_per_m": 0.3, "outer_atoms_move_out_from_slab_middle_A": [{"B": -0.42}, {"Rh": 0.01, "Ca": -0.23}]}, "ground_state": {"method": "r²SCAN", "program": "dft", "energy_above_hull_meV_per_atom": 0, "magnetic_order": "none"}, "notes_on_the_results": {"notes": ["Another cut of this face gives 2.06 J/m²."]}, "run_times": {"this_property": ["The learned potential PET-OMat, first guess at the structure, which DFT may not use (6 atoms): 8 s on 4 vCPUs (AMD EPYC).", "The learned potential PET-OMat, screening and relaxations of candidate slabs, 4 runs (at most 112 atoms): from 31 s (1 face) to 3.2 min (10 faces) on 16 vCPUs (AMD EPYC), summing to 5.1 min.", "r²SCAN relaxation in a fixed cell, 7 runs (cell with vacuum): from 17 s (18 atoms, 91 k-points, 5 steps) to 72 s (30 atoms, 52 k-points, 5 steps) on 16 vCPUs, summing to 4.5 min.", "r²SCAN single point, 9 runs: from 10 s (12 atoms, 1,380 k-points) to 3.5 min (60 atoms, 60 k-points, cell with vacuum) on 16 vCPUs, summing to 8.6 min.", "r²SCAN single point, 3 runs (6 atoms): from 12 s (2,300 k-points) to 39 s (2,660 k-points) on 4 vCPUs (Intel Xeon), summing to 77 s.", "Together these used 5.0 vCPU-hours.", "These runs were for 7 cuts of its faces together."]}}